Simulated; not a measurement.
{"title": "A matched pair for the selective deposition of Mo: MoO₂Cl₂, with BuPO₃H₂ as the inhibitor, on Mo(110) and on SiOCH", "precursor": "MoO₂Cl₂ [dichlorodioxomolybdenum]", "inhibitor": "BuPO₃H₂ [butylphosphonic acid]", "co-reactant": "H₂ [hydrogen]", "series": ["Selective deposition: MoO₂Cl₂ [dichlorodioxomolybdenum], after each inhibitor, on two surfaces. The first is bare Mo(110), and the second is methylated amorphous SiO₂ (a model of SiOCH), with 2.8 Si–CH₃ and 1.4 OH per nm²", "Selective deposition: MoO₂Cl₂ [dichlorodioxomolybdenum], after BuPO₃H₂ [butylphosphonic acid], on two surfaces. The first is bare Mo(110), and the second is each member in turn"], "method": "Plane-wave PAW DFT, on periodic slabs. Learned potentials quenched any glass and proposed the poses and paths, and r²SCAN+rVV10 refined the lowest, so it gives the structures, bond lengths and charges. The other functionals' energies are single points on those structures, with hybrids only where the slab has a gap. A lower pose or path may exist, and only a few sorts of first reaction were searched. On a layer those were up to three sorts at what is left of the surface, and one attack on the inhibitor.", "known_errors": "Such calculations failed our test of whether they predict a measured selectivity. A kinetic rule, which we fixed beforehand, turned their energies into a call of growth on one surface, on the other, or with no selectivity. It was right for 22 of 50 published cases (44%), where always saying “no selectivity” is right for 25. Of the 25 selective cases it got 6 and had 3 backwards, and it called 9 of the other 25 selective. Where all the functionals agreed it was right for 19 of 38. On 24 further cases it got 11, as does that same guess. This tests the slabs, the energies and that rule together, and says nothing of any one energy's accuracy. The simpler comparisons of rates that are given here weren't tested themselves, and neither they nor the methods' agreement should be read as a forecast of whether or where a film grows. Each surface is one small, ideal patch, which is taken to stay as it is. A rate is that of the most reactive site that was found, however scarce, so a face with few such sites can seem as reactive as one with many. Steps, grain boundaries, dirt, later reactions, the precursor's decomposition in the gas and the growth of nuclei are left out, so a ratio of first steps' rates isn't a film's selectivity. This method's transition states missed our check against measurements: r²SCAN+rVV10 put 18 of 19, mostly of small molecules on silicon and metals, lower against the gas than experiments do, and was off by 0.38 eV on average (76% of their mean size, or 3.7 decades in a rate at 250 °C), and rev-vdW-DF2 by 0.30 eV (59%). A second check judged r²SCAN+rVV10's mean errors by pass marks that we fixed beforehand. Its measurements are mostly of small molecules, and its desorptions mostly of weakly bound ones, near 200 K. The 55 free-energy barriers to desorption from metals were 22% off, mostly too high, which passes, but is no better than guessing one value for all (rev-vdW-DF2 was 30% off, mostly too low, and misses). Without Au and Ag r²SCAN+rVV10's error is 32%, which would miss. The 31 on bare oxides and graphite were 18% off, which passes (rev-vdW-DF2 was 29% off, and misses). The 20 prefactors of desorption were 1.5 decades off, mostly too high, which only just passes, but is no better than guessing one value for all. The 16 free-energy barriers to a first reaction on metals were 26% off, mostly too low, which misses (rev-vdW-DF2 was 26% off, mostly too low, and misses). The 14 free-energy barriers to a layer's decomposition on metals were 51% off, mostly too high, which misses, and is no better than guessing one value for all (rev-vdW-DF2 was 50% off, and misses). The worst was four times too high, in a perfect layer that left its fragments no free site, and 3 more layers gave no value. The 10 chances that a precursor reacts at a collision were 4.2 decades off, too high in 8, which misses, and is no better than guessing one value for all (rev-vdW-DF2 was 4.0 decades off, too high in 8, and misses). About half of those references are our estimates from the dose that saturates a face, whereas the calculation is for its best site. The 12 chances that H₂ or CH₄ reacts at a collision with a metal were 1.6 decades off, too high in 12, which passes (rev-vdW-DF2 was 1.0 decades off, too high in 10, and passes). The 43 full layers' densities were 27% off, which misses. On metals the outcome was right for 42 of 43 molecules that react on heating, and 18 of 27 that leave whole, which misses. Another 5 of its slowest cases hadn't ended. No rate was checked for a precursor of Mo, Ru or Hf, on a native oxide, or for any precursor on a layer. The SiOCH slab may not be in its lowest form. ", "definitions": "Energies are electronic ones, in eV, with no zero-point term. A binding energy, a top and a reaction energy count from the surface and the molecule apart, and are negative where they lie lower. A reaction's top is its highest saddle, or what stands in for one, and its products may lie higher still. Its barrier is that top above the whole molecule's bound state, as it's given. No barrier was searched between that state and the gas or a path's start, so the desorption barrier is taken as the binding's size. A reaction's values are those of the site where its path was followed, and its product may lie lower at another. A table of the fastest reaction's rates takes each method's own fastest at each temperature. But on a layer each reaction's way in from the gas was followed too, and gives the top where it's the harder step. A layer's loss counts from the intact layer, with any co-reactant apart. It's that of one of the better-held molecules, so a weaker one may go sooner, and the last ones later. A method that has no value for it is given r²SCAN+rVV10's in the fates. Those and the uptakes are a freshly dosed layer's, before any co-reactant. A star marks what is bound to the surface, and ·H a molecule or ligand that has taken up a hydrogen.", "rates": {"about": "Rates are by transition-state theory, from each named method's energies on r²SCAN+rVV10's structures, with a value for each temperature. The spread is the range of the methods' logarithms. rev-vdW-DF2 and optB88-vdW are close kin, so their agreement shows little. Gases are ideal, with their translation, rigid rotation, symmetry number and spin. Calculated vibrations are r²SCAN+rVV10's harmonic ones, of the whole molecule and of the surface's light atoms that it engages. A small imaginary one counts as real, and any under 50 cm⁻¹ is raised to that. Vibrations from the clean face are r²SCAN+rVV10's harmonic ones for the same sort of state without the inhibitor, so they leave out any entropy that crowding takes. Estimated vibrations come from a rule of ours, which turns a gas's rigid motions into soft vibrations and is fitted to calculated ones, so their prefactors are only typical ones. On 919 calculated states, most of them outside that fit, it misses the free energy's thermal part by 12% on average (about 13-fold in a rate at 280 °C), and by far more with bulky ligands, so it's shifted to match a like calculated state where there is one. Every site is taken to cover 0.2 nm², to match the calculated one, to ignore its neighbours and to trap each molecule that strikes it while it's empty. Desorption follows from that by detailed balance. “At once” marks a constant over kT/h, about 10¹³ s⁻¹, where this theory fails and no spread is given. A reaction's rate is how fast an unreacted site is converted for good, if that were its only reaction. A product can fall back until its by-product leaves, or until a further step uses it up, which is assumed to take a second. Only the time that a site spends unreacted is counted, so a rate can exceed that step's. A reaction with no barrier, whose product lies below the bound molecule, is taken straight from the gas, with no wait as that molecule, so its rate is an upper limit. A layer's group that leaves as a molecule counts as lost only once it's in the gas. An H atom that splits off an arriving molecule on a metal is assumed not to return. The rate includes the wait for a molecule, so it can't exceed the collisions, and methods that all reach that limit may still differ on the barrier. Tunnelling, other conformers and a weakly bound molecule's free gliding are left out, so the spread isn't the whole error. These are single steps on an ideal face, and not rates of growth.", "celsius": [250, 400, 550], "pressures_Pa": {"precursor": 10, "inhibitor": 100, "co-reactant": 100}}, "surfaces": {"Mo(110)": {"is": "bare Mo(110)", "work_function_eV": {"r²SCAN+rVV10": 4.74}}, "SiOCH": {"is": "methylated amorphous SiO₂ (a model of SiOCH), with 2.8 Si–CH₃ and 1.4 OH per nm²", "note": "This is one patch of 1.5 nm² of one glass, whose sites differ from each other and from other patches'. It has strained small rings, and hollows about 5 Å deep. Its methyls are all on top, where a real low-k film also has them inside, and often pores.", "slab's_band_edges_from_the_vacuum_eV": {"r²SCAN+rVV10": {"highest_filled": -7.73, "lowest_empty": -1.43}, "HSE06-D3(BJ)": {"highest_filled": -8.57, "lowest_empty": -1.24}}}}, "precursor_on_the_clean_surfaces": {"Mo(110)": {"cell": "1.12 nm², 64 atoms before the gas, 3×3 k-points and 540 eV", "doubts": ["Some of these results are doubtful; see the notes after them."], "whole_molecule": {"held_by": "4 bonds between its Mo and the face's Mo, 4 bonds between its O and the face's Mo and 5 bonds between its Cl and the face's Mo", "shortest_distances_Å": {"its Mo to the face's Mo": 2.39, "its O to the face's Mo": 1.91, "its Cl to the face's Mo": 2.51}, "its_most_stretched_bond": "Mo–Cl, by 27%", "bader_charge_of_the_bound_molecule_e": -2.42, "binding_energy_eV": {"r²SCAN+rVV10": -5.06, "rev-vdW-DF2": -4.54, "optB88-vdW": -4.52, "spread": "0.54 eV (11%)"}, "vibrations": "calculated", "desorption": {"log10_prefactor_per_second_at_400_C": 17.6, "log10_rate_constant_per_second": {"r²SCAN+rVV10": [-30.1, -19.5, -12.7], "rev-vdW-DF2": [-25.1, -9.5], "optB88-vdW": [-24.9, -15.4, -9.4]}}}, "fastest_reaction_by_r²SCAN+rVV10_at_400_C": {"equation": "MoO₂Cl₂ → MoO₂Cl* + Cl*", "doubts": ["Some of these results are doubtful; see the notes after them."], "sort": "scission of its Mo–Cl bond", "bader_charge_of_the_gas's_atoms_at_its_end_e": -2.71, "reaction_energy_eV": {"r²SCAN+rVV10": -5.98, "rev-vdW-DF2": -5.35, "optB88-vdW": -5.3, "spread": "0.68 eV (11%)"}, "vibrations": "calculated", "notes_on_the_results": {"doubts": ["No barrier was found on the path to its product, so its rate is an upper limit.", "Its reaction energy is that of a lower form of the product, to which no way was calculated."]}}, "other_reactions": [{"equation": "MoO₂Cl₂ → MoOCl* + O* + Cl*, in which further bonds part too", "doubts": ["Some of these results are doubtful; see the notes after them."], "r²SCAN+rVV10": {"reaction_energy_eV": -6.15}, "notes_on_the_results": {"doubts": ["Another proposed path, which might be lower, came to nothing in DFT.", "One of its bonds parts where no saddle was located, so its saddle is that of another stage.", "Bonds other than its own changed too, and the energies include that."]}}], "notes_on_the_results": {"doubts": ["The bound molecule has a bond far longer than in the gas (Mo–Cl, by 27%), so it's only loosely called whole.", "The single point of the bound molecule has a force of 0.18 eV/Å, where the run that made its structure had 0.02. That run had no spin, and the single point has moments."]}}, "SiOCH": "It isn't given here."}, "inhibitor_on_the_clean_surfaces": {"Mo(110)": {"cell": "1.12 nm², 64 atoms before the gas, 3×3 k-points and 540 eV", "whole_molecule": {"held_by": "2 bonds between its O and the face's Mo", "shortest_distances_Å": {"its O to the face's Mo": 2.25}, "its_most_stretched_bond": "P–O, by 4%", "bader_charge_of_the_bound_molecule_e": -0.18, "binding_energy_eV": {"r²SCAN+rVV10": -2.02, "rev-vdW-DF2": -1.75, "optB88-vdW": -1.84, "spread": "0.27 eV (13%)"}, "vibrations": "calculated", "desorption": {"log10_prefactor_per_second_at_400_C": 18.7, "log10_rate_constant_per_second": {"r²SCAN+rVV10": [-0.3, 3.9, 6.6], "rev-vdW-DF2": [2.2, 5.9, 8.2], "optB88-vdW": [1.3, 5.2, 7.7], "spread": [2.5, 2.0, 1.6]}}}, "fastest_reaction_by_r²SCAN+rVV10_at_400_C": {"equation": "BuPO₃H₂ → O₂P(OH)Bu* + H*, by O–H scission", "doubts": ["Some of these results are doubtful; see the notes after them."], "sort": "scission of its O–H bond", "lengths_at_its_top_Å": {"O–H, parting": 1.22}, "bader_charge_of_the_gas's_atoms_at_its_end_e": -1.27, "vibrations": "calculated", "log10_prefactor_per_second_at_400_C": 12.9, "notes_on_the_results": {"doubts": ["Its reaction energy is that of a lower form of the product, to which no way was calculated."]}}, "other_reactions": [{"equation": "BuPO₃H₂ → C₄H₁₀O₃P* + H*, by C–H scission", "doubts": ["Some of these results are doubtful; see the notes after them."], "notes_on_the_results": {"doubts": ["Its reaction energy is that of a lower form of the product, to which no way was calculated."]}}, {"equation": "BuPO₃H₂ → PC₄H₁₁O₂* + O*", "doubts": ["Some of these results are doubtful; see the notes after them."], "notes_on_the_results": {"doubts": ["Its reaction energy is that of a lower form of the product, to which no way was calculated."]}}]}, "SiOCH": {"cell": "1.45 nm², 109 atoms before the gas, 1×1 k-points and 540 eV", "whole_molecule": {"held_by": "1 hydrogen bond between its O and the face's H and 2 hydrogen bonds between its H and the face's O", "shortest_distances_Å": {"its O to the face's H": 1.67}, "bader_charge_of_the_bound_molecule_e": 0.0, "binding_energy_eV": {"r²SCAN+rVV10": -1.29, "rev-vdW-DF2": -1.19, "optB88-vdW": -1.42, "HSE06-D3(BJ)": -1.35, "ωB97M-V": -1.29, "spread": "0.23 eV (18%)"}, "vibrations": "calculated", "desorption": {"log10_prefactor_per_second_at_400_C": 19.3, "log10_rate_constant_per_second": {"r²SCAN+rVV10": [7.9, 10.4, 12.0], "rev-vdW-DF2": [8.9, 11.2, 12.7], "optB88-vdW": [6.6, 9.5, 11.2], "HSE06-D3(BJ)": [7.3, 10.0, 11.7], "ωB97M-V": [7.9, 10.4, 12.0], "spread": [2.3, 1.5]}}}, "fastest_reaction_by_r²SCAN+rVV10_at_400_C": {"equation": "OH* + BuPO₃H₂ → O₂P(OH)Bu* + H₂O", "sort": "condensation of its O–H with the face's O–H group", "lengths_at_its_top_Å": {"O–H, parting": 1.62, "Si–O, parting": 2.16, "H–O, forming": 1.0, "Si–O, forming": 1.68}, "reaction_energy_with_the_by_product_in_the_gas_eV": {"r²SCAN+rVV10": -0.32, "rev-vdW-DF2": -0.29, "optB88-vdW": -0.45, "HSE06-D3(BJ)": -0.42, "ωB97M-V": -0.37, "spread": "0.16 eV (50%)"}, "the_same_with_the_product_settled_to_a_lower_form_which_the_rates_do_not_use_eV": {"r²SCAN+rVV10": -0.58, "rev-vdW-DF2": -0.48, "optB88-vdW": -0.74, "HSE06-D3(BJ)": -0.67, "ωB97M-V": -0.69, "spread": "0.26 eV (45%)"}, "desorption_barrier_of_the_by_product_eV": {"r²SCAN+rVV10": 0.53, "rev-vdW-DF2": 0.46, "optB88-vdW": 0.53, "HSE06-D3(BJ)": 0.48, "ωB97M-V": 0.5, "spread": "0.07 eV (13%)"}, "vibrations": "calculated", "log10_prefactor_per_second_at_400_C": 11.7}, "other_reactions": [{"equation": "BuPO₃H₂ → O₂P(OH)Bu* + H*, by O–H scission, opening one of the face's Si–O bonds", "notes_on_the_results": {"doubts": ["At 400 °C its product mostly falls back.", "A path with a saddle 0.29 eV lower was passed over, for its poorer product or its other stages."]}}]}}, "inhibitor_layers": {"Mo(110)": {"form": "a layer of PC₄H₁₀O₃ from BuPO₃H₂, held by O–Mo bonds (BuPO₃H₂ → PC₄H₁₀O₃* + ½ H₂)", "doubts": ["Some of these results are doubtful; see the notes after them."], "height_Å": 8.9, "bonds_to_the_face": {"O–Mo": {"for_each_molecule": 2.8, "mean_Å": 2.26}}, "share_of_the_face_hidden_from_above": 1.0, "widest_opening_from_above_Å": 0.0, "widest_opening_with_one_missing_Å": 0.2, "energy_of_adding_the_first_eV": {"r²SCAN+rVV10": -3.11, "rev-vdW-DF2": -2.81, "optB88-vdW": -2.94, "spread": "0.30 eV (10%)"}, "loss_by_heat": {"equation": "2 PC₄H₁₀O₃* → PC₄H₁₀O₂* + PC₄H₉O₃* + HO*", "doubts": ["An acid's layer on a metal may also decompose by C–H scission, which wasn't searched, and so may go far sooner than this.", "Some of these results are doubtful; see the notes after them."], "reaction_energy_eV": {"r²SCAN+rVV10": 0.24, "rev-vdW-DF2": 0.19, "optB88-vdW": 0.3, "spread": "0.11 eV (46%)"}, "vibrations": "calculated and estimated", "log10_rate_of_crossing_its_top_per_molecule_per_second": {"r²SCAN+rVV10": [3.8], "rev-vdW-DF2": [-0.3, 2.8, 4.7], "optB88-vdW": [-2.1, 1.4, 3.6]}, "notes_on_the_results": {"doubts": ["By r²SCAN+rVV10 at 400 °C its product mostly falls back, so its rate of crossing is an upper limit on its decomposing by this path.", "In 2 PC₄H₁₀O₃* → PC₄H₁₀O₂* + PC₄H₉O₃* + HO* nothing was followed to the gas. Its products lie where the path ended, which may be far above their lowest places. So the molecule may decompose nearly as fast as it crosses that top.", "No result was reached for P–C scission, which might be fast."]}}, "loss_by_H₂": {"equation": "C₄H₁₀O₃P* + H₂ → BuPO₃H₂ + H*", "doubts": ["Some of these results are doubtful; see the notes after them."], "reaction_energy_with_the_by_product_in_the_gas_eV": {"r²SCAN+rVV10": 1.15, "rev-vdW-DF2": 0.74, "optB88-vdW": 1.12, "spread": "0.41 eV (36%)"}, "vibrations": "calculated", "log10_rate_per_molecule_per_second": {"r²SCAN+rVV10": [-6.6, -4.2, -2.8], "rev-vdW-DF2": [-7.2, -4.7, -3.2], "optB88-vdW": [-8.3, -5.5, -3.8], "spread": [1.3, 1.0]}, "notes_on_the_results": {"doubts": ["Another proposed path, which might be lower, came to nothing in DFT.", "A stretch of its way has no located saddle, and a higher one may lie there.", "This is of H₂'s binding. No bound state of the whole molecule was found.", "The layer is crowded, in that its weakest molecule gains 1.9 eV less than a lone one in r²SCAN+rVV10. Any one molecule's loss can relieve that, so a fast loss may only thin the layer."]}}, "notes_on_the_results": {"doubts": ["The program warned of the cell with 10 molecules (density in vacuum)."]}}, "SiOCH": {"form": "a layer of PC₄H₁₀O₃ from BuPO₃H₂, held by O–Si bonds, in place of some of the face's OH (BuPO₃H₂ + OH* → PC₄H₁₀O₃* + H₂O)", "doubts": ["Some of these results are doubtful; see the notes after them."], "molecules_in_the_cell": 1, "molecules_per_nm2": 0.7, "height_Å": 2.3, "bonds_to_the_face": {"O–Si": {"for_each_molecule": 1.0, "mean_Å": 1.64}}, "share_of_the_face_hidden_from_above": 0.27, "widest_opening_from_above_Å": 8.3, "face's_protons_left_in_the_cell": {"O–H": 1}, "energy_of_adding_the_first_eV": {"r²SCAN+rVV10": -0.58, "rev-vdW-DF2": -0.48, "optB88-vdW": -0.73, "HSE06-D3(BJ)": -0.67, "ωB97M-V": -0.69, "spread": "0.25 eV (43%)"}, "loss_by_H₂": {"equation": "C₄H₁₀O₃P* + H₂ → BuPO₃H₂ + H*", "reaction_energy_with_the_by_product_in_the_gas_eV": {"r²SCAN+rVV10": 1.68, "rev-vdW-DF2": 1.48, "optB88-vdW": 1.78, "HSE06-D3(BJ)": 1.64, "ωB97M-V": 1.73, "spread": "0.30 eV (18%)"}, "vibrations": "calculated", "log10_rate_per_molecule_per_second": {"r²SCAN+rVV10": [-12.4, -9.0, -6.8], "rev-vdW-DF2": [-11.8, -8.4, -6.3], "optB88-vdW": [-13.3, -9.6, -7.3], "HSE06-D3(BJ)": [-12.4, -8.9, -6.7], "ωB97M-V": [-14.7, -10.8, -8.2], "spread": [2.9, 2.4, 1.9]}}, "notes_on_the_results": {"doubts": ["The layer that we call full hides 27% of the face, not counting the face's own groups, and has an opening 8.3 Å wide. Molecules in another form might fill that."]}}}, "precursor_on_a_full_layer": {"Mo(110)": {"note": "These take the layer as given, though r²SCAN+rVV10 doesn't show it to stay at 400 or 550 °C.", "cell": "1.54 nm², with 250 atoms in the slab and its layer, 2×2 k-points and a cutoff of 540 eV", "doubts": ["Some of these results are doubtful; see the notes after them."], "whole_molecule": {"held_by": "the charge that it has traded with the surface, with no bond or hydrogen bond, going by distances", "shortest_distances_Å": {"its Mo to an inhibitor's C": 3.59}, "height_of_its_Mo_above_the_undisturbed_layer's_highest_heavy_atom_Å": 2.9, "bader_charge_of_the_bound_molecule_e": -0.41, "binding_energy_eV": {"r²SCAN+rVV10": -0.76, "rev-vdW-DF2": -0.65, "optB88-vdW": -0.79, "spread": "0.14 eV (18%)"}, "vibrations": "estimated", "desorption": {"log10_prefactor_per_second_at_400_C": 16.4, "log10_rate_constant_per_second": {"r²SCAN+rVV10": [10.5, 11.9, 12.7], "rev-vdW-DF2": [11.5, 12.7, "at once"], "optB88-vdW": [10.2, 11.6, 12.5], "spread": [1.3, 1.1, null]}}}, "fastest_reaction_by_r²SCAN+rVV10_at_400_C": {"equation": "[C₄H₉O₃P]H* + MoO₂Cl₂ → [C₄H₉O₃P]MoOCl₂(OH)*, where the inhibitor's group is in square brackets", "doubts": ["Its way in between the inhibitors wasn't followed all the way from the gas, and may have a higher point.", "Some of these results are doubtful; see the notes after them."], "sort": "an attack at the inhibitor's own O–H", "lengths_at_its_top_Å": {"O–H, parting": 2.21, "H–O, forming": 0.97, "Mo–O, forming": 2.65}, "reaction_energy_eV": {"r²SCAN+rVV10": -0.56, "rev-vdW-DF2": -0.36, "optB88-vdW": -0.57, "spread": "0.21 eV (37%)"}, "vibrations": "estimated", "log10_prefactor_per_second_at_400_C": 11.5, "notes_on_the_results": {"doubts": ["Other bonds changed too, or an inhibitor was pushed up, and the energies include that."]}}, "notes_on_the_results": {"doubts": ["The bound precursor is partly or wholly an ion, with no bond to the face or the layer. Such ions repel, so this binding holds only for about one to a cell, and doesn't show that they would fill the sites. No hybrid checked that transfer of charge, which semilocal functionals tend to overstate."]}}, "SiOCH": {"cell": "1.45 nm², with 125 atoms in the slab and its layer, 1×1 k-points and a cutoff of 540 eV", "whole_molecule": {"held_by": "bonding of its Mo to an inhibitor's O and hydrogen bonding of its Cl to an inhibitor's H", "shortest_distances_Å": {"its Cl to an inhibitor's H": 2.15, "its Mo to an inhibitor's O": 2.13}, "height_of_its_Mo_above_the_undisturbed_layer's_highest_heavy_atom_Å": 1.0, "bader_charge_of_the_bound_molecule_e": -0.12, "binding_energy_eV": {"r²SCAN+rVV10": -0.92, "rev-vdW-DF2": -0.85, "optB88-vdW": -0.98, "HSE06-D3(BJ)": -1.09, "ωB97M-V": -0.92, "spread": "0.24 eV (26%)"}, "vibrations": "estimated", "desorption": {"log10_prefactor_per_second_at_400_C": 17.3, "log10_rate_constant_per_second": {"r²SCAN+rVV10": [9.8, 11.5, 12.6], "rev-vdW-DF2": [10.4, 12.0, 12.9], "optB88-vdW": [9.3, 11.1, 12.2], "HSE06-D3(BJ)": [8.1, 10.2, 11.5], "ωB97M-V": [9.8, 11.5, 12.5], "spread": [2.3, 1.8, 1.4]}}}, "other_reactions": [{"equation": "O–H* + MoO₂Cl₂ → O–MoO₂Cl* + HCl", "doubts": ["Some of these results are doubtful; see the notes after them."], "r²SCAN+rVV10": {"reaction_energy_with_the_by_product_in_the_gas_eV": 0.51}, "notes_on_the_results": {"doubts": ["Its saddle wasn't followed down to the reactants and the products."]}}]}}, "precursor_on_a_layer_with_one_molecule_missing": {"Mo(110)": {"note": "These take the layer as given, though r²SCAN+rVV10 doesn't show it to stay at 400 or 550 °C.", "cell": "1.54 nm², with 232 atoms in the slab and its layer, 2×2 k-points and a cutoff of 540 eV", "doubts": ["Some of these results are doubtful; see the notes after them."], "not_searched": ["The products of scission of its Mo–O bond didn't keep their bonds as DFT relaxed them."], "whole_molecule": {"held_by": "the charge that it has traded with the surface, with no bond or hydrogen bond, going by distances", "shortest_distances_Å": {"its Mo to an inhibitor's H": 3.08}, "height_of_its_Mo_above_the_undisturbed_layer's_highest_heavy_atom_Å": 0.9, "bader_charge_of_the_bound_molecule_e": -0.6, "binding_energy_eV": {"r²SCAN+rVV10": -1.17, "rev-vdW-DF2": -0.96, "optB88-vdW": -1.19, "spread": "0.23 eV (20%)"}, "vibrations": "estimated", "desorption": {"log10_prefactor_per_second_at_400_C": 16.4, "log10_rate_constant_per_second": {"r²SCAN+rVV10": [6.5, 8.8, 10.1], "rev-vdW-DF2": [8.6, 10.4, 11.4], "optB88-vdW": [6.4, 8.6, 10.0], "spread": [2.2, 1.8, 1.4]}}}, "fastest_reaction_by_r²SCAN+rVV10_at_400_C": {"doubts": ["Its top is a structure with the whole precursor held where its way in between the inhibitors was hardest in the learned potential.", "Some of these results are doubtful; see the notes after them."], "sort": "scission of its Mo–Cl bond", "reaction_energy_eV": {"r²SCAN+rVV10": -1.74, "rev-vdW-DF2": -0.83, "optB88-vdW": -0.81, "spread": "0.93 eV (53%)"}, "vibrations": "from the clean face and estimated", "log10_prefactor_per_second_at_400_C": 11.8, "notes_on_the_results": {"doubts": ["A constrained structure stands in for its transition state, so its rate is rough.", "The search met a form of the layer that lies 0.32 eV below the one that it was given, and its energies count from that.", "Other bonds changed too, or an inhibitor was pushed up, and the energies include that."]}}, "notes_on_the_results": {"doubts": ["The bound precursor is partly or wholly an ion, with no bond to the face or the layer. Such ions repel, so this binding holds only for about one to a cell, and doesn't show that they would fill the sites. No hybrid checked that transfer of charge, which semilocal functionals tend to overstate.", "The search met a form of the layer that lies 0.32 eV below the one that it was given, and its energies count from that."]}}, "SiOCH": "The cell holds one molecule, so this is the clean surface."}, "comparison": {"about": "These are calculated steps on ideal slabs, and no forecast of whether or where a film grows, even where the methods agree. A rule that we built on such steps called 22 of 50 published cases of selective deposition rightly (44%), where always saying “no selectivity” gets 25. What follows comes from the same states as the rates above. The precursor's uptake is how often an empty site gains it for at least a second. Where the bound molecule stays that long, every collision is assumed to count, less any that a calculated saddle before that state turns back. Otherwise it's the collisions times the chance of its likeliest reaction that leaves its central atom there. It has a range where a product can fall back or carry that atom off, or where the whole molecule, if it ignored its neighbours, would fill most sites but leaves within a second, as the further step that uses that state up takes a second or no time. Where r²SCAN+rVV10 has a by-product leave within that second, its calculated exit is the further step, and gives no range. By our own criterion the inhibitor stays where a lone molecule takes the layer's form within 100 s at 100 Pa, and then can't return to the gas within a second. A form that loses an H to a metal, or an acidic one to a bare metallic nitride's N or a metal's adsorbed O (whose hop to the metal is assumed), stays instead unless it's over 0.2 eV uphill in free energy, with that H adsorbed or gone as H₂ at 0.1 Pa, and always where we lack the H's energy. The layer is then taken to be complete, unless heat removes one of its molecules, or takes one over the top of a scission on a metal (other than a β hydrogen's), within a second, which may only thin it, and the precursor then has no rate. Nor has it where a form that wouldn't last crosses such a top, or loses one of two fragments other than H, sooner than it returns to the gas. Otherwise, where no form stays the surface is taken to be clean, though a few molecules may still break there, and where only another form does, whose layer wasn't calculated, the precursor has no rate. A layer is full by our own cut-off on what a further molecule gains, and a missing molecule's site is as it was before the inhibitor came. Further bonds, cross-links and reactions of a molecule's leftover ligands are left out, and only a few sorts of loss were searched. A form that has given off a by-product is assumed not to return, though on a hydroxylated oxide it might, by taking a neighbouring OH's proton.", "the_inhibitor's_fate": {"Mo(110)": {"note": "These leave out a possible way of decomposing, which wasn't searched.", "r²SCAN+rVV10": ["stays", "thins or decomposes", "thins or decomposes"], "rev-vdW-DF2": ["stays but may not fill its layer", "thins or decomposes", "thins or decomposes"], "optB88-vdW": ["stays", "thins or decomposes", "thins or decomposes"]}, "SiOCH": {"note": "These leave out its decomposition, which has no calculated rate.", "r²SCAN+rVV10": ["stays", "stays", "stays"], "rev-vdW-DF2": ["stays", "stays", "stays"], "optB88-vdW": ["stays", "stays", "stays"], "HSE06-D3(BJ)": ["stays", "stays", "stays"], "ωB97M-V": ["stays", "stays", "stays"]}}, "at_400_C": {"the inhibitor": "By r²SCAN+rVV10, on Mo(110) the inhibitor thins or decomposes, and on SiOCH it stays. On Mo(110) heat breaks up a better-held molecule of the layer in very roughly 10^-2 s (2 PC₄H₁₀O₃* → PC₄H₁₀O₂* + PC₄H₉O₃* + HO*, +0.2 eV), though its fragments may rejoin. What that leaves can differ from the calculated gap. On SiOCH the layer that we call full hides only 27% of the face, not counting any groups of the face's own. On SiOCH no rate is given for the layer's loss by heat."}}, "run_times": {"about": "Measured hours of all the calculations that this pair draws on, most of which other records share. A card is a GPU.", "programs": ["dft", "dft", "PET-MAD-S 1.6.0", "dft-python", "simple-dftd3 1.7"], "r²SCAN+rVV10": {"core_hours": 2952.23, "card_hours": 0.6}, "rev-vdW-DF2": {"core_hours": 264.45}, "optB88-vdW": {"core_hours": 328.52}, "HSE06-D3(BJ)": {"core_hours": 1.57, "card_hours": 0.13}, "ωB97M-V": {"core_hours": 2.54, "card_hours": 0.27}, "searches, and other runs": {"core_hours": 1000.82, "card_hours": 0.21}}}